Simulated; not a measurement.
{"formula": "Gd7YO12", "space_group": "I2_12_12_1", "property": "band gap and magnetic moments under pressure", "method": {"name": "r²SCAN, from cells of slightly less and more volume with the shape and atoms relaxed, at 0 K", "program": "dft", "known_error": "In our tests of r²SCAN on nine mostly stiff crystals without moments, the gap's dE/d ln V was on average 1.0 eV from the measured one and its dE/dP 7 meV per GPa, though a soft crystal's error per GPa can be many times that, and those tests say nothing of a magnet's slopes."}, "notes": ["The remaining notes are on the crystal's structure and ground state.", "The gap in r²SCAN is typically 20 to 30% too narrow, by our tests.", "r²SCAN can choose the wrong magnetic order, or give one to a crystal that really has none."], "caution": "The crystal's structure or ground state is in some doubt; see the notes after the results.", "values": {"gap_slope_with_pressure_meV_per_GPa": 9.0, "gap_slope_with_log_volume_eV": -1.29, "least_direct_gap_slope_with_log_volume_eV": -1.62, "log_moment_slope_with_log_volume": 0.02, "hydrostatic_bulk_modulus_GPa": 143}, "structure": {"cell": {"a": 10.778, "b": 10.773, "c": 10.782}, "sites": [["Gd", "4a", 0.2183, 0, 0.25], ["Gd", "4a", 0.7194, 0, 0.25], ["Gd", "4b", 0.25, 0.7814, 0], ["Gd", "4c", 0, 0.25, 0.2177], ["Gd", "4c", 0, 0.25, 0.7192], ["Gd", "8d", 0.0003, 0.0013, 0.9992], ["Y", "4b", 0.25, 0.2821, 0], ["O", "8d", 0.0988, 0.1401, 0.3707], ["O", "8d", 0.1013, 0.3574, 0.8716], ["O", "8d", 0.1293, 0.0992, 0.6412], ["O", "8d", 0.1298, 0.4003, 0.1392], ["O", "8d", 0.1407, 0.3711, 0.5994], ["O", "8d", 0.1423, 0.131, 0.098]], "relaxed_in": "r²SCAN", "starting_structure": "a guess, made by putting other elements into another crystal's structure, and relaxing or resizing it with learned potentials"}, "ground_state": {"method": "r²SCAN", "program": "dft", "energy_above_hull_meV_per_atom": 1, "band_gap_eV": 3.96, "magnetic_order": "ferrimagnetic", "kind_of_order_is_decided_in_this_method": false}, "notes_on_the_results": {"notes": ["With 2% less and more volume (steps of 0.02 in ln V), and the shape and atoms relaxed, in the same magnetic order, the pressure changes by +2.98 and −2.73 GPa, which is a bulk modulus of 143 GPa. Each 1% of volume changes a by 0.33%, b by 0.34% and c by 0.33%.", "The r²SCAN gap changes by +24 meV when squeezed and by −28 meV when stretched, so dE/d ln V is −1.29 eV and dE/dP is 9.0 meV per GPa.", "The least direct gap changes by +30 meV when squeezed and by −35 meV when stretched, so its dE/d ln V is −1.62 eV and its dE/dP is 11.3 meV per GPa.", "The integral of the spin density's size, which is 2.47 μB per atom, changes by −0.04% when squeezed and by +0.04% when stretched, so d ln m/d ln V is 0.02. The net moment doesn't change.", "The remaining notes are on the crystal's structure and ground state.", "The magnetic order is undecided, since the lowest states are too close to rank with confidence."]}, "run_times": {"this_property": ["r²SCAN relaxation in a fixed cell, 6 runs (40 atoms, 72 k-points, spin-polarised): from 1.9 min (3 steps) to 3.4 min (4 steps) on 16 vCPUs (AMD EPYC), summing to 14 min.", "r²SCAN single point with band energies, 3 runs (40 atoms, 72 k-points, spin-polarised): from 66 s (bands at 12 k-points) to 2.5 min (bands at 47 k-points) on 16 vCPUs (AMD EPYC), summing to 5.8 min.", "Together these used 5.4 vCPU-hours."]}}